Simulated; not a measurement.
{"material": "amorphous SiO₂/largely crystalline HfO₂ with an oxide layer of 75% Ba and 25% Ge", "family": "dipole layers between amorphous silica and largely crystalline hafnia", "design": {"dopant": "Ba", "codopant": "Ge", "share": 25}, "added_cations_1e14_per_cm2": {"Ba": 5.44, "Ge": 1.81}, "method": "Learned potentials made this structure. NEP89 quenched the two films, and PET-MAD relaxed them, and then, with every mass set to 25 u, melted the middle of the stack at 5000 K, held it at 3200 K for 4.5 ps, cooled it to 1400 K in 9 ps and then to 100 K, and relaxed it. r²SCAN at 500 eV (PAW, Γ point, dipole correction) then relaxed it for up to 12 steps, towards 0.12 eV/Å. Atoms tagged 0 stayed where the potentials put them, and those tagged 2 moved as one body. The undoped stacks' and crystalline oxides' values were calculated beforehand in the DFT code, with the same PAW files. A threshold shift is the vacuum step of a blank, which is the same stack with a layer of HfO₂, less this stack's.", "check_against_measurements": "This method missed its check: for six elements, differences between mean shifts were 0.32 V off, where 0.25 was allowed and predicting no change gives 0.44. That supports a large change's direction, and not its size. The other quantities are unchecked. No measured shift was compared for Ba. No measured shift was compared for Ge.", "limits": "There is no silicon channel, gate metal or fixed charge, and the layer was put at the interface by hand. The potentials have no explicit long-range electrostatics. PET-MAD's energies favour large dipoles more than r²SCAN's do, so it probably exaggerates differences between layers. The slab's free faces can set its gap. The melt's height is fixed by an assumed volume for each oxide, which the added thickness mostly repeats.", "note": "This is one small glass. Its step scatters from glass to glass by 0.6 to 1.2 V, depending on the layer, so only the mean of many is a prediction. A state's shares are as the DFT code divides it among the atoms, and another division would give other shares.", "zero_of_the_shifts": "The blank only adds HfO₂ to HfO₂, which should shift nothing, yet its vacuum step lies 0.26 ± 0.05 V from that of the stack with no layer, for an unknown cause. So the zero of these shifts is unsure by about that much, and those from the blank were mostly more negative than the measured ones.", "threshold_shift_of_all_cells_V": {"mean": -1.152, "standard_error": 0.093, "cells": 126, "mean_from_the_stack_with_no_layer": -0.889}, "r2SCAN": {"vacuum_step_hafnia_less_silica_eV": -0.056, "slab_gap_eV": 3.904, "highest_filled_state_shares": {"O": 0.94, "Si": 0.04, "Hf": 0.0, "Ba": 0.01, "Ge": 0.0}, "lowest_empty_state_shares": {"O": 0.67, "Si": 0.15, "Hf": 0.06, "Ba": 0.09, "Ge": 0.03}, "threshold_shift_V": -1.445, "largest_force_left_eV_per_angstrom": 0.053, "dopants": {"Ba": {"effective_coordination_number": 4.86, "oxygen_bond_angstrom": 2.66, "share_of_its_oxygens_on_Si": 0.52, "share_of_its_oxygens_on_Hf": 0.64}, "Ge": {"effective_coordination_number": 4.77, "oxygen_bond_angstrom": 1.825, "share_of_its_oxygens_on_Si": 0.1, "share_of_its_oxygens_on_Hf": 1.0}}, "Si_O_Si_bridges": 42, "oxygens_on_one_Si": 12, "O_O_bonds": 0}, "structure_from_the_learned_potentials": {"cell_angstrom": [10.5, 10.5, 30.0], "elements": "O Si O O O O Si O O O Si O O O Si O O Si O Si O Si O O O Si O Si Si O Si Si O O O O Si O O O O O Si O O O O O Si Si Si Si O O O O O O O O Si O O Si Si Si O O Si O Si O O Hf O Hf Hf Hf Hf O Hf O Hf Hf O O Hf O Hf O Hf O Hf O O Hf O O O Hf O Hf O O O O O O O O O O Hf O O O O O O O O O O O Hf Hf Hf O Hf O O Hf O O O O Hf O Hf O Hf O O O Ba O O Ba Ba O Ge Ba Ge O O Ba O O O O O Ba", "tags": "010100001001101001000101011101000010001111011110110101011011111010010011112211221221121212112222111112212221122121222111122212211112121112222121111111111111111111", "positions_angstrom": [[2.121, 7.28, 5.45], [6.61, 8.67, 10.145], [10.264, 1.556, 8.185], [6.353, 4.461, 13.428], [2.691, 8.242, 7.94], [8.355, 8.876, 7.005], [4.831, 10.38, 6.334], [0.05, 10.174, 6.224], [6.592, 4.858, 10.915], [6.27, 8.581, 8.572], [0.687, 0.964, 6.961], [2.78, 9.079, 11.718], [1.556, 2.49, 10.027], [10.127, 7.461, 5.821], [1.617, 7.901, 11.664], [0.096, 8.623, 8.237], [5.405, 4.219, 6.6], [5.416, 5.864, 10.4], [1.073, 3.748, 7.79], [0.381, 2.865, 8.944], [3.674, 9.359, 5.755], [9.61, 3.802, 11.46], [3.021, 3.514, 5.927], [9.551, 6.718, 15.42], [0.8, 4.905, 5.466], [5.378, 5.041, 14.62], [2.31, 4.558, 19.091], [6.695, 3.691, 12.043], [0.868, 6.426, 6.034], [8.108, 8.438, 10.607], [1.425, 3.586, 6.215], [3.498, 0.993, 8.556], [4.831, 1.484, 5.86], [4.603, 10.494, 7.926], [6.204, 10.236, 10.525], [6.742, 6.724, 6.843], [9.913, 8.779, 6.775], [4.023, 2.496, 8.158], [3.463, 0.61, 10.112], [9.936, 5.293, 11.731], [0.72, 4.606, 14.712], [2.402, 3.862, 12.205], [6.857, 8.356, 7.087], [5.777, 6.528, 15.148], [2.157, 6.62, 12.515], [9.659, 3.435, 9.83], [4.09, 5.462, 11.212], [1.055, 6.288, 7.652], [3.096, 5.305, 12.484], [9.587, 3.244, 17.518], [1.317, 7.613, 8.542], [10.295, 5.31, 15.776], [0.813, 2.128, 5.812], [0.248, 8.556, 12.137], [2.126, 0.716, 7.704], [4.662, 0.221, 12.505], [2.199, 1.161, 12.25], [6.137, 9.443, 6.091], [5.917, 2.305, 11.652], [1.496, 7.397, 10.105], [3.281, 0.098, 11.634], [8.235, 3.225, 12.111], [3.885, 5.139, 13.899], [5.452, 5.758, 7.213], [6.143, 0.677, 11.873], [3.242, 7.932, 6.422], [4.287, 6.706, 6.606], [5.71, 7.428, 10.772], [4.372, 2.923, 6.615], [5.309, 5.519, 8.82], [1.638, 2.574, 11.672], [9.103, 4.191, 16.243], [4.501, 1.414, 17.11], [9.259, 8.184, 16.855], [2.443, 3.398, 22.529], [4.194, 4.812, 23.015], [4.599, 0.306, 18.803], [0.652, 5.717, 19.19], [4.193, 10.06, 23.028], [5.948, 5.924, 22.734], [7.711, 5.849, 19.051], [9.442, 3.395, 22.533], [0.693, 4.81, 23.015], [3.863, 5.749, 19.397], [3.978, 7.306, 20.711], [2.443, 0.672, 22.732], [9.468, 8.427, 20.389], [4.192, 8.686, 24.5], [8.343, 0.77, 19.37], [7.689, 3.437, 24.487], [5.822, 8.251, 20.447], [9.926, 1.933, 19.934], [9.444, 2.144, 24.117], [2.442, 8.646, 22.545], [4.19, 3.44, 24.486], [0.694, 10.058, 23.028], [8.4, 9.422, 15.676], [0.646, 5.587, 17.158], [0.787, 8.711, 16.718], [2.335, 8.621, 20.45], [9.223, 9.539, 18.66], [7.695, 4.81, 23.018], [0.693, 6.244, 24.546], [4.241, 9.81, 20.813], [4.194, 1.001, 24.545], [5.94, 3.4, 22.531], [5.941, 8.648, 22.545], [5.785, 6.559, 19.154], [9.501, 6.95, 18.822], [0.694, 1.0, 24.546], [0.696, 3.439, 24.485], [7.769, 9.876, 20.841], [2.444, 7.391, 24.124], [4.181, 5.786, 17.402], [7.699, 6.244, 24.548], [9.443, 0.667, 22.737], [5.945, 0.673, 22.734], [6.861, 1.614, 15.416], [7.695, 7.331, 20.52], [7.844, 4.682, 20.87], [0.738, 7.259, 20.624], [9.445, 5.922, 22.73], [9.442, 8.644, 22.543], [4.193, 6.245, 24.544], [5.925, 3.104, 20.379], [7.692, 10.058, 23.03], [5.944, 2.148, 24.115], [8.428, 2.092, 17.582], [5.428, 7.216, 17.083], [4.525, 4.558, 20.853], [5.591, 9.009, 18.551], [2.444, 2.149, 24.114], [0.704, 9.817, 20.894], [2.442, 5.924, 22.73], [7.382, 0.299, 12.796], [9.33, 4.294, 18.817], [6.236, 2.507, 16.993], [7.694, 0.999, 24.55], [9.445, 7.39, 24.124], [0.694, 8.686, 24.5], [5.945, 7.393, 24.126], [2.31, 7.283, 18.706], [7.689, 8.684, 24.501], [7.704, 2.218, 20.77], [2.583, 3.825, 16.292], [0.084, 2.609, 12.135], [5.348, 3.945, 15.796], [1.881, 2.197, 20.199], [5.892, 9.963, 14.972], [0.526, 2.619, 17.33], [2.346, 8.558, 17.397], [8.739, 7.037, 12.913], [9.208, 3.413, 20.665], [6.475, 1.128, 18.7], [4.411, 1.892, 20.018], [9.205, 1.374, 14.857], [2.667, 9.835, 18.664], [3.843, 8.496, 16.482], [7.471, 7.045, 17.326], [6.442, 4.003, 18.616], [0.27, 4.462, 20.84], [9.552, 10.352, 10.767]]}, "structure_after_r2SCAN": {"cell_angstrom": [10.5, 10.5, 30.0], "elements": "O Si O O O O Si O O O Si O O O Si O O Si O Si O Si O O O Si O Si Si O Si Si O O O O Si O O O O O Si O O O O O Si Si Si Si O O O O O O O O Si O O Si Si Si O O Si O Si O O Hf O Hf Hf Hf Hf O Hf O Hf Hf O O Hf O Hf O Hf O Hf O O Hf O O O Hf O Hf O O O O O O O O O O Hf O O O O O O O O O O O Hf Hf Hf O Hf O O Hf O O O O Hf O Hf O Hf O O O Ba O O Ba Ba O Ge Ba Ge O O Ba O O O O O Ba", "tags": "010100001001101001000101011101000010001111011110110101011011111010010011112211221221121212112222111112212221122121222111122212211112121112222121111111111111111111", "positions_angstrom": [[2.121, 7.28, 5.45], [6.631, 8.653, 10.134], [10.264, 1.556, 8.185], [6.265, 4.317, 13.388], [2.691, 8.242, 7.94], [8.355, 8.876, 7.005], [4.831, 10.38, 6.334], [0.05, 10.174, 6.224], [6.524, 4.778, 10.896], [6.27, 8.581, 8.572], [0.687, 0.964, 6.961], [2.71, 9.088, 11.682], [1.534, 2.4, 9.997], [10.127, 7.461, 5.821], [1.546, 7.91, 11.663], [0.096, 8.623, 8.237], [5.405, 4.219, 6.6], [5.407, 5.846, 10.402], [1.073, 3.748, 7.79], [0.381, 2.865, 8.944], [3.674, 9.359, 5.755], [9.552, 3.788, 11.459], [3.021, 3.514, 5.927], [9.278, 6.426, 15.299], [0.8, 4.905, 5.466], [5.234, 4.867, 14.545], [2.012, 4.303, 18.948], [6.642, 3.594, 11.999], [0.868, 6.426, 6.034], [8.148, 8.479, 10.537], [1.425, 3.586, 6.215], [3.498, 0.993, 8.556], [4.831, 1.484, 5.86], [4.603, 10.494, 7.926], [6.147, 10.186, 10.506], [6.742, 6.724, 6.843], [9.913, 8.779, 6.775], [4.023, 2.496, 8.158], [3.455, 0.603, 10.106], [9.768, 5.285, 11.781], [0.526, 4.37, 14.564], [2.304, 3.911, 12.021], [6.857, 8.356, 7.087], [5.593, 6.365, 15.048], [2.09, 6.633, 12.517], [9.683, 3.486, 9.813], [4.039, 5.545, 11.178], [1.055, 6.288, 7.652], [3.013, 5.31, 12.414], [9.319, 2.985, 17.37], [1.317, 7.613, 8.542], [10.052, 5.026, 15.618], [0.813, 2.128, 5.812], [0.188, 8.584, 12.138], [2.126, 0.716, 7.704], [4.629, 0.155, 12.497], [2.208, 1.187, 12.256], [6.137, 9.443, 6.091], [5.858, 2.218, 11.6], [1.459, 7.388, 10.106], [3.248, 0.09, 11.624], [8.177, 3.11, 12.007], [3.756, 4.991, 13.813], [5.452, 5.758, 7.213], [6.109, 0.608, 11.858], [3.242, 7.932, 6.422], [4.287, 6.706, 6.606], [5.796, 7.385, 10.789], [4.372, 2.923, 6.615], [5.309, 5.519, 8.82], [1.59, 2.558, 11.633], [8.874, 3.885, 16.052], [4.246, 1.142, 16.898], [8.958, 7.906, 16.726], [2.116, 3.142, 22.365], [3.866, 4.556, 22.851], [4.295, 0.056, 18.615], [0.345, 5.446, 19.039], [3.866, 9.803, 22.865], [5.621, 5.668, 22.571], [7.403, 5.602, 18.914], [9.115, 3.138, 22.369], [0.366, 4.553, 22.851], [3.552, 5.51, 19.245], [3.656, 7.06, 20.558], [2.116, 0.416, 22.569], [9.165, 8.164, 20.235], [3.865, 8.429, 24.336], [8.043, 0.506, 19.219], [7.362, 3.18, 24.324], [5.506, 7.998, 20.3], [9.612, 1.68, 19.787], [9.117, 1.887, 23.953], [2.115, 8.39, 22.381], [3.863, 3.184, 24.322], [0.367, 9.801, 22.865], [8.105, 9.1, 15.489], [0.371, 5.303, 17.012], [0.486, 8.451, 16.531], [2.021, 8.382, 20.283], [8.908, 9.272, 18.49], [7.368, 4.554, 22.854], [0.366, 5.988, 24.382], [3.934, 9.572, 20.631], [3.867, 0.745, 24.381], [5.613, 3.143, 22.367], [5.614, 8.391, 22.381], [5.478, 6.304, 19.016], [9.204, 6.688, 18.68], [0.367, 0.743, 24.383], [0.369, 3.182, 24.322], [7.461, 9.628, 20.675], [2.117, 7.134, 23.96], [3.878, 5.557, 17.245], [7.372, 5.987, 24.385], [9.116, 0.41, 22.574], [5.618, 0.416, 22.571], [6.619, 1.363, 15.284], [7.383, 7.086, 20.364], [7.528, 4.432, 20.712], [0.444, 7.002, 20.462], [9.118, 5.666, 22.567], [9.114, 8.387, 22.38], [3.866, 5.989, 24.38], [5.604, 2.861, 20.229], [7.365, 9.801, 22.867], [5.617, 1.891, 23.952], [8.153, 1.839, 17.438], [5.13, 6.993, 16.968], [4.214, 4.309, 20.689], [5.282, 8.748, 18.383], [2.117, 1.892, 23.95], [0.383, 9.565, 20.721], [2.115, 5.668, 22.566], [7.372, 0.208, 12.731], [9.031, 4.041, 18.646], [5.981, 2.254, 16.853], [7.367, 0.742, 24.386], [9.118, 7.134, 23.96], [0.367, 8.429, 24.336], [5.618, 7.137, 23.962], [2.007, 7.048, 18.534], [7.362, 8.428, 24.338], [7.384, 1.969, 20.595], [2.351, 3.588, 16.185], [0.04, 2.58, 12.088], [5.156, 3.744, 15.685], [1.566, 1.933, 20.059], [5.576, 9.736, 14.914], [0.255, 2.343, 17.195], [2.044, 8.312, 17.221], [8.602, 7.119, 12.894], [8.884, 3.152, 20.514], [6.19, 0.829, 18.516], [4.103, 1.66, 19.795], [8.987, 1.072, 14.816], [2.36, 9.602, 18.469], [3.545, 8.259, 16.306], [7.178, 6.809, 17.211], [6.146, 3.75, 18.47], [-0.057, 4.203, 20.678], [9.516, 10.437, 10.804]]}, "run_times": ["melt and quench of 2 cells with the learned potential PET-MAD, 64 runs (162 atoms): 2,371 to 5,927 s each on 4 vCPUs (AMD EPYC, Intel Xeon).", "r²SCAN relaxation, 126 runs (162 atoms): 121 to 983 s each on 16 vCPUs (AMD EPYC, Intel Xeon).", "HSE06 single point, 4 runs (162 atoms): 377 to 1,024 s each on 16 vCPUs (AMD EPYC, Intel Xeon).", "r²SCAN relaxation (162 atoms): 635 s on 16 vCPUs (AMD EPYC)."]}